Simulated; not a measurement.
{"formula": "ScW2Mo8", "space_group": "C2/m", "property": "relaxed structure and formation energy", "method": {"name": "r²SCAN", "program": "dft", "known_error": "On alloys and other crystals with few anions or none in our tests, it missed measured formation enthalpies by 0.05 eV per atom and volumes by 1.5% on average. Its competing phases and elements may have used any of our builds. Put on one zero, their energies agreed within 0.13 meV per atom in nine of ten, but about one magnetic run in fifty ended in another state."}, "notes": ["A learned potential took the relaxation's first steps, and DFT finished it. No distortion of lower symmetry was looked for, except any that an order of spins or orbitals brings, so the crystal may be unstable against one.", "The values with spin–orbit coupling rest on a further run, with no atom moved. All the others leave it out.", "The hull is built from a list of measured and predicted phases of these elements, in the same method. Most of those were relaxed by a learned potential and then loosely by DFT, which in a few left the potential's cell as it was.", "In our tests the cohesive energies of 22 transition metals missed by 0.4 eV per atom on average, and a compound carries its elements' errors in proportion.", "The states at the Fermi level are averaged over about 0.1 eV.", "A label such as Mo1 counts that element's sites, in the structure's order.", "Our list of phases has no other structure of this formula, so none was compared."], "structure": {"cell": {"a": 16.231, "b": 3.169, "c": 7.097, "beta": 105.21}, "sites": [["Sc", "2a", 0, 0, 0], ["W", "4i", 0.2712, 0, 0.3611], ["Mo", "4i", 0.0909, 0, 0.4547], ["Mo", "4i", 0.1809, 0, 0.9106], ["Mo", "4i", 0.3585, 0, 0.8106], ["Mo", "4i", 0.451, 0, 0.2818]], "relaxed_in": "r²SCAN", "before_relaxation": {"source": "a calculated one from the Alexandria database", "space_group": "C2/m", "cell": {"a": 16.3, "b": 3.182, "c": 7.122, "beta": 105.18}, "sites": [["Sc", "2a", 0, 0, 0], ["W", "4i", 0.2712, 0, 0.3612], ["Mo", "4i", 0.0908, 0, 0.4548], ["Mo", "4i", 0.1809, 0, 0.9107], ["Mo", "4i", 0.3589, 0, 0.8113], ["Mo", "4i", 0.4512, 0, 0.2811]]}}, "values": {"formation_energy_eV_per_atom": 0.015, "energy_above_hull_meV_per_atom": 18, "cohesive_energy_eV_per_atom": 5.89, "band_gap_eV": 0.0, "states_at_fermi_level_per_eV_per_atom": 0.5, "unenhanced_sommerfeld_coefficient_mJ_per_K2_per_mol_of_atoms": 1.19, "density_g_per_cm3": 11.13, "volume_Å3_per_atom": 16.01, "magnetic_order": "none", "formation_energy_with_spin_orbit_eV_per_atom": 0.02, "band_gap_with_spin_orbit_eV": 0.0, "states_at_fermi_level_with_spin_orbit_per_eV_per_atom": 0.5, "dimensions_of_bonding": 3, "is_polar": false, "nearest_neighbours_Å": {"W–Mo": 2.66, "Mo–Mo": 2.67, "Sc–Mo": 2.82}, "neighbours": {"Sc": "12 Mo (8 at 2.82, 2 at 3.16 and 2 at 3.18 Å) and 2 Sc at 3.17 Å", "W": "10 Mo (6 at 2.66 to 2.77 and 4 at 3.11 to 3.17 Å) and 4 W (2 at 2.75 and 2 at 3.17 Å)", "Mo1": "10 Mo (6 at 2.67 to 2.78 and 4 at 3.17 to 3.18 Å), 3 W (2 at 2.77 and 1 at 3.17 Å) and 1 Sc at 3.18 Å", "Mo2": "10 Mo (6 at 2.72 to 2.77 and 4 at 3.14 to 3.18 Å), 3 W (2 at 2.76 and 1 at 3.15 Å) and 1 Sc at 3.16 Å", "Mo3": "3 W (2 at 2.66 and 1 at 3.13 Å), 9 Mo (4 at 2.74 to 2.75 and 5 at 3.14 to 3.33 Å) and 2 Sc at 2.82 Å", "Mo4": "11 Mo at 2.67 to 3.33 Å, 2 Sc at 2.82 Å and 1 W at 3.11 Å"}, "lowest_mixture_of_other_formulas": [{"formula": "Mo", "share_of_atoms": 0.545}, {"formula": "WMo", "space_group": "Pm-3m", "share_of_atoms": 0.364, "formation_energy_eV_per_atom": -0.008, "structure_is_from": "OQMD"}, {"formula": "Sc", "share_of_atoms": 0.091}], "energy_above_that_mixture_meV_per_atom": 18}, "notes_on_the_results": {"notes": ["The formation energy is relative to hcp Sc (ferromagnetic in r²SCAN, unlike the real metal; the moments lower that metal by about 40 meV per Sc atom), bcc W and bcc Mo.", "No lower state came from starting with parallel spins."]}, "run_times": {"relaxation_and_ground_state": ["The learned potential PET-MAD, first guess at the structure, which DFT may not use (11 atoms): 17 s on 4 vCPUs (AMD EPYC).", "r²SCAN single point, 2 runs (11 atoms): 12 s (192 k-points, light settings) and 13 s (60 k-points, spin-polarised) on 4 vCPUs (AMD EPYC).", "r²SCAN single point, 3 runs (11 atoms): from 9 s (192 k-points, spin-polarised, light settings) to 11 s (560 k-points) on 16 vCPUs (AMD EPYC), summing to 30 s.", "r²SCAN relaxation, 2 runs (11 atoms): 15 s (240 k-points, 7 steps) and 23 s (560 k-points, 5 steps) on 16 vCPUs (AMD EPYC).", "r²SCAN single point with band energies (11 atoms, 288 k-points, bands at 424 k-points): 16 s on 16 vCPUs (AMD EPYC).", "r²SCAN single point with density of states (11 atoms, 108 k-points, 864-point k-mesh for the density of states): 12 s on 16 vCPUs (AMD EPYC).", "r²SCAN+SOC single point with density of states (11 atoms, 108 k-points, 864-point k-mesh for the density of states): 42 s on 16 vCPUs (AMD EPYC).", "Together these used 40 vCPU-minutes."]}}